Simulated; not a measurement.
{"formula": "TaNiRuPd", "space_group": "Pmmm", "property": "orbital make-up of the electronic states", "method": {"name": "r²SCAN, with Löwdin's projections of the states", "program": "our DFT code", "known_error": "In our tests on 61 crystals, our DFT code and VASP agreed within 0.05 eV on a centre and 1 point on a share nine times in ten, but another choice of orbitals often changes a share by 10 to 60% of itself, and typically moves a centre by 0.1 eV, or by 0.3 for an early metal's d and 0.7 for a metal's p."}, "notes": ["Our DFT code projects the states on free atoms' orbitals, made orthogonal by Löwdin's method, and our own script averages over energy, so counts and shares are approximate.", "A shell's centre is the mean energy of the middle 80% of its filled states, over all its element's atoms, and its marks are the means around their 10% and 90% points. Its count includes its share of the bonds, so a formally empty shell has one too.", "Energies are from the Fermi level, and states are counted down to −12 eV, or −17 for Ta 5d. A shell may have gaps between its marks, so its centre is a mean and needn't be a level. Weight in a distant band can pull a mark far out, and the centre too.", "Densities of states are of both spins, and are converged to about 5%, except beside narrow peaks and in dips. Those at the Fermi level are averaged over about 0.1 eV, so beside a steep edge they take in its tail.", "The rest of the states lies in shells that aren't named, such as most elements' outer s, or in no orbital, as between the atoms. Most metals' empty p shells aren't projected on, so their neighbours' counts and shares take in part of that weight.", "These states are calculated without spin–orbit coupling, which would split Ta 5d."], "caution": "The crystal's structure or ground state is in some doubt; see the notes after the results.", "values": {"filled_shells": {"Ta 5d": {"electrons_per_atom": 3.8, "centre_eV": -3.32, "lower_mark_eV": -5.6, "upper_mark_eV": -1.0}, "Ni 3d": {"electrons_per_atom": 8.8, "centre_eV": -2.01, "lower_mark_eV": -3.9, "upper_mark_eV": -0.8}, "Ru 4d": {"electrons_per_atom": 7.4, "centre_eV": -2.64, "lower_mark_eV": -5.2, "upper_mark_eV": -0.6}, "Pd 4d": {"electrons_per_atom": 9.1, "centre_eV": -4.05, "lower_mark_eV": -5.6, "upper_mark_eV": -1.6}}, "states_at_the_fermi_level_per_eV_per_atom": 0.54, "mean_states_per_eV_per_atom_in_ranges_from_the_fermi_level": {"−1.5 to 0 eV": 1.11, "−0.3 to 0 eV": 0.57, "0 to 0.3 eV": 0.58, "0 to 1.5 eV": 0.55}, "shares_at_the_fermi_level_percent": {"Ni 3d": 39, "Ru 4d": 30, "Pd 4d": 15, "Ta 5d": 9, "the rest": 8}, "states_at_the_fermi_level_per_eV_per_atom_of_its_element": {"Ta 5d": 0.18, "Ni 3d": 0.84, "Ru 4d": 0.65, "Pd 4d": 0.31}}, "structure": {"cell": {"a": 3.718, "b": 3.735, "c": 4.015}, "sites": [["Ta", "1a", 0, 0, 0], ["Ni", "1g", 0, 0.5, 0.5], ["Ru", "1f", 0.5, 0.5, 0], ["Pd", "1d", 0.5, 0, 0.5]], "relaxed_in": "r²SCAN", "starting_structure": "a calculated one from the Alexandria database"}, "ground_state": {"method": "r²SCAN", "program": "our DFT code", "energy_above_hull_meV_per_atom": 47, "magnetic_order": "ferromagnetic"}, "notes_on_the_results": {"notes": ["Within 1.5 eV of the Fermi level the density of states, per eV and atom and averaged over about 0.1 eV, is highest (1.87) at −1.45 eV. Within 1.5 eV of the Fermi level it is lowest (0.14) at +0.55 eV.", "The remaining notes are on the crystal's structure and ground state.", "DFT often gives a metal weak moments that the real one lacks, so this one's may not be real."]}, "run_times": {"this_property": ["Our DFT code, r²SCAN single point with density of states (4 atoms, 900 k-points, 5,184-point k-mesh for the density of states, spin-polarised): 27 s on 16 vCPUs (AMD EPYC)."]}}